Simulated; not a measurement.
{"material": "amorphous Ca₀.₆Ti₀.₄O₁.₄ on 4H-SiC", "family": "amorphous insulators on GaN and silicon carbide", "design": {"channel": "4H-SiC", "host": "Ca", "guest": "Ti", "share": 0.4, "nitrogen": 0}, "what": "one periodic stack of amorphous Ca₀.₆Ti₀.₄O₁.₄ and 4H-SiC(0001), with two interfaces", "formula": "Ca25Ti17C120H24O71Si120", "method": "Quenched from the melt with the learned potential PET-MAD, and partly relaxed in r²SCAN with the channel's inner planes held. The barriers use this stack's line-up, HSE06 edges for the channel, and dielectric-dependent PBE0 edges for the vibrating glass. The channel is two mirrored halves, whose backs are capped with hydrogen and face each other across a gap.", "check_against_measurements": {"summary": "Barriers for holes were compared with 18 photoemission values from three groups, mostly of simple oxides on GaN. A change of insulator within one group's values was 0.63 eV off, against 1.03 eV for predicting no change, but among the metal oxides alone it was hardly better than predicting no change. Barriers for electrons failed the same check (1.6 eV off, no better than no change), and oxynitrides, the interface's own dipole and the other properties are unchecked.", "properties": {"barrier for holes": {"bar": "missed, with an error in a change of 0.63 eV, where 0.5 was allowed and predicting no change gives 1.03", "least_change_taken_as_resolved": "0.65 eV"}}, "failed": {"barrier for electrons": "an error in a change of 1.63 eV, against a bar of 0.50 and 1.60 for predicting no change"}}, "known_limit": "Against 12 measured cases on GaN and SiC, ten of this method's conduction edges were within about 0.8 eV, as often high as low. MgO's was about 3 eV too low, and that of an oxide of Al and Ti 1.5 eV too high. So a change in the barrier for electrons between insulators was no better than predicting none.", "caveats": ["By our own rule, a cell is partly crystallised if its cations' strongest Bragg peak is over half a perfect crystal's. Glassy ones have 0.15 to 0.4 of it, and some lie between.", "The hybrid's gaps of these glasses can miss those of real films by about 2 eV either way. Silica's is 9.9 eV against a measured 8.9 (Afanas'ev and Stesmans, 2000), and MgO's barriers on GaN are 2.3 eV for holes and 0.1 for electrons, against a measured 1.2 and 2.8 (Supardan and colleagues, 2019)."], "quench_ps": 13.8, "partly_crystallised": false, "strongest_bragg_peak_of_the_cations": 0.291, "barriers_ev": {"electrons": -0.062, "holes": 2.883}, "r2scan_gap_at_one_k_point_ev": 1.381, "largest_force_left_ev_angstrom": 0.219, "structure_from_learned_potential": {"lattice_angstrom": [[9.228, 5.328, 0.0], [-9.228, 5.328, 0.0], [0.0, 0.0, 47.393]], "sites_fractional": [["Si", 0.9979, 0.496, 0.5802], ["Si", 0.1667, 0.8339, 0.5789], ["Si", 0.9956, 0.9994, 0.577], ["Si", 0.1662, 0.3323, 0.5784], ["Si", 0.3335, 0.6668, 0.5787], ["Si", 0.3324, 0.1681, 0.5802], ["Si", 0.5038, 0.5048, 0.5801], ["Si", 0.6702, 0.8391, 0.5776], ["Si", 0.4993, 0.9998, 0.5787], ["Si", 0.6682, 0.3312, 0.5783], ["Si", 0.8383, 0.6706, 0.5796], ["Si", 0.8329, 0.1672, 0.5774], ["C", 0.1649, 0.6651, 0.5659], ["C", 0.3341, 0.0018, 0.5659], ["C", 0.1666, 0.1659, 0.5651], ["C", 0.3353, 0.5004, 0.5656], ["C", 0.5, 0.8343, 0.5653], ["C", 0.5011, 0.3351, 0.5666], ["C", 0.669, 0.6697, 0.5658], ["C", 0.833, 0.0027, 0.5636], ["C", 0.6654, 0.1653, 0.5646], ["C", 0.8337, 0.4996, 0.5658], ["C", 0.0018, 0.8351, 0.5647], ["C", 0.9999, 0.3333, 0.565], ["Si", 0.1658, 0.666, 0.5258], ["Si", 0.3334, 0.0005, 0.5257], ["Si", 0.1669, 0.1664, 0.5254], ["Si", 0.3339, 0.5001, 0.5256], ["Si", 0.4998, 0.8336, 0.5253], ["Si", 0.5, 0.3338, 0.5259], ["Si", 0.6669, 0.6669, 0.5257], ["Si", 0.8333, 0.0005, 0.5245], ["Si", 0.6662, 0.1663, 0.525], ["Si", 0.8336, 0.5, 0.5258], ["Si", 0.0003, 0.8334, 0.5252], ["Si", 0.0, 0.3336, 0.5253], ["C", 0.1667, 0.5, 0.5119], ["C", 0.3333, 0.8333, 0.5119], ["C", 0.1667, 1.0, 0.5119], ["C", 0.3333, 0.3333, 0.5119], ["C", 0.5, 0.6667, 0.5119], ["C", 0.5, 0.1667, 0.5119], ["C", 0.6667, 0.5, 0.5119], ["C", 0.8333, 0.8333, 0.5119], ["C", 0.6667, 1.0, 0.5119], ["C", 0.8333, 0.3333, 0.5119], ["C", 0.0, 0.6667, 0.5119], ["C", 0.0, 0.1667, 0.5119], ["Si", 0.1667, 0.5, 0.472], ["Si", 0.3333, 0.8333, 0.472], ["Si", 0.1667, 1.0, 0.472], ["Si", 0.3333, 0.3333, 0.472], ["Si", 0.5, 0.6667, 0.472], ["Si", 0.5, 0.1667, 0.472], ["Si", 0.6667, 0.5, 0.472], ["Si", 0.8333, 0.8333, 0.472], ["Si", 0.6667, 1.0, 0.472], ["Si", 0.8333, 0.3333, 0.472], ["Si", 0.0, 0.6667, 0.472], ["Si", 0.0, 0.1667, 0.472], ["C", 0.1667, 0.6667, 0.4587], ["C", 0.3333, 0.0, 0.4587], ["C", 0.1667, 0.1667, 0.4587], ["C", 0.3333, 0.5, 0.4587], ["C", 0.5, 0.8333, 0.4587], ["C", 0.5, 0.3333, 0.4587], ["C", 0.6667, 0.6667, 0.4587], ["C", 0.8333, 0.0, 0.4587], ["C", 0.6667, 0.1667, 0.4587], ["C", 0.8333, 0.5, 0.4587], ["C", 0.0, 0.8333, 0.4587], ["C", 0.0, 0.3333, 0.4587], ["Si", 0.1667, 0.6667, 0.4188], ["Si", 0.3333, 0.0, 0.4188], ["Si", 0.1667, 0.1667, 0.4188], ["Si", 0.3333, 0.5, 0.4188], ["Si", 0.5, 0.8333, 0.4188], ["Si", 0.5, 0.3333, 0.4188], ["Si", 0.6667, 0.6667, 0.4188], ["Si", 0.8333, 0.0, 0.4188], ["Si", 0.6667, 0.1667, 0.4188], ["Si", 0.8333, 0.5, 0.4188], ["Si", 0.0, 0.8333, 0.4188], ["Si", 0.0, 0.3333, 0.4188], ["C", 1.0, 0.5, 0.4057], ["C", 0.1667, 0.8333, 0.4057], ["C", 0.0, 0.0, 0.4057], ["C", 0.1667, 0.3333, 0.4057], ["C", 0.3333, 0.6667, 0.4057], ["C", 0.3333, 0.1667, 0.4057], ["C", 0.5, 0.5, 0.4057], ["C", 0.6667, 0.8333, 0.4057], ["C", 0.5, 1.0, 0.4057], ["C", 0.6667, 0.3333, 0.4057], ["C", 0.8333, 0.6667, 0.4057], ["C", 0.8333, 0.1667, 0.4057], ["Si", 1.0, 0.5, 0.3657], ["Si", 0.1667, 0.8333, 0.3657], ["Si", 0.0, 0.0, 0.3657], ["Si", 0.1667, 0.3333, 0.3657], ["Si", 0.3333, 0.6667, 0.3657], ["Si", 0.3333, 0.1667, 0.3657], ["Si", 0.5, 0.5, 0.3657], ["Si", 0.6667, 0.8333, 0.3657], ["Si", 0.5, 1.0, 0.3657], ["Si", 0.6667, 0.3333, 0.3657], ["Si", 0.8333, 0.6667, 0.3657], ["Si", 0.8333, 0.1667, 0.3657], ["C", 0.1667, 0.6667, 0.3524], ["C", 0.3333, 0.0, 0.3524], ["C", 0.1667, 0.1667, 0.3524], ["C", 0.3333, 0.5, 0.3524], ["C", 0.5, 0.8333, 0.3524], ["C", 0.5, 0.3333, 0.3524], ["C", 0.6667, 0.6667, 0.3524], ["C", 0.8333, 0.0, 0.3524], ["C", 0.6667, 0.1667, 0.3524], ["C", 0.8333, 0.5, 0.3524], ["C", 0.0, 0.8333, 0.3524], ["C", 0.0, 0.3333, 0.3524], ["H", 0.1667, 0.6667, 0.3298], ["H", 0.3333, 0.0, 0.3298], ["H", 0.1667, 0.1667, 0.3298], ["H", 0.3333, 0.5, 0.3298], ["H", 0.5, 0.8333, 0.3298], ["H", 0.5, 0.3333, 0.3298], ["H", 0.6667, 0.6667, 0.3298], ["H", 0.8333, 0.0, 0.3298], ["H", 0.6667, 0.1667, 0.3298], ["H", 0.8333, 0.5, 0.3298], ["H", 0.0, 0.8333, 0.3298], ["H", 0.0, 0.3333, 0.3298], ["Si", 0.9989, 0.5027, 0.0008], ["Si", 0.1665, 0.8355, 0.0004], ["Si", 0.0062, 0.0012, 0.0008], ["Si", 0.1668, 0.3328, 0.0011], ["Si", 0.3333, 0.6687, 0.0003], ["Si", 0.3348, 0.1708, 0.0006], ["Si", 0.505, 0.5108, 0.9983], ["Si", 0.6715, 0.8373, 0.9989], ["Si", 0.5024, 0.0059, 0.001], ["Si", 0.6677, 0.3369, 0.0], ["Si", 0.8335, 0.6713, 0.9985], ["Si", 0.8336, 0.1722, 0.0008], ["C", 0.1671, 0.669, 0.0133], ["C", 0.3341, 0.0028, 0.0135], ["C", 0.1692, 0.1696, 0.0142], ["C", 0.3342, 0.5025, 0.0129], ["C", 0.5016, 0.836, 0.0123], ["C", 0.5013, 0.3394, 0.0123], ["C", 0.669, 0.6718, 0.0134], ["C", 0.8373, 0.005, 0.0125], ["C", 0.6677, 0.1706, 0.0142], ["C", 0.8337, 0.5035, 0.0129], ["C", 0.0007, 0.8335, 0.0138], ["C", 0.0011, 0.3366, 0.0136], ["Si", 0.1666, 0.6671, 0.0532], ["Si", 0.3333, 0.0005, 0.0533], ["Si", 0.1672, 0.1672, 0.0536], ["Si", 0.3339, 0.5005, 0.0529], ["Si", 0.5004, 0.8334, 0.0528], ["Si", 0.5003, 0.3349, 0.0527], ["Si", 0.6671, 0.6675, 0.0528], ["Si", 0.8338, 0.0004, 0.0528], ["Si", 0.6668, 0.1674, 0.0535], ["Si", 0.8333, 0.5008, 0.0529], ["Si", 0.9997, 0.8329, 0.0532], ["Si", 1.0, 0.3338, 0.0534], ["C", 0.1667, 0.5, 0.0663], ["C", 0.3333, 0.8333, 0.0663], ["C", 0.1667, 1.0, 0.0663], ["C", 0.3333, 0.3333, 0.0663], ["C", 0.5, 0.6667, 0.0663], ["C", 0.5, 0.1667, 0.0663], ["C", 0.6667, 0.5, 0.0663], ["C", 0.8333, 0.8333, 0.0663], ["C", 0.6667, 1.0, 0.0663], ["C", 0.8333, 0.3333, 0.0663], ["C", 0.0, 0.6667, 0.0663], ["C", 0.0, 0.1667, 0.0663], ["Si", 0.1667, 0.5, 0.1063], ["Si", 0.3333, 0.8333, 0.1063], ["Si", 0.1667, 1.0, 0.1063], ["Si", 0.3333, 0.3333, 0.1063], ["Si", 0.5, 0.6667, 0.1063], ["Si", 0.5, 0.1667, 0.1063], ["Si", 0.6667, 0.5, 0.1063], ["Si", 0.8333, 0.8333, 0.1063], ["Si", 0.6667, 1.0, 0.1063], ["Si", 0.8333, 0.3333, 0.1063], ["Si", 0.0, 0.6667, 0.1063], ["Si", 0.0, 0.1667, 0.1063], ["C", 0.1667, 0.6667, 0.1196], ["C", 0.3333, 0.0, 0.1196], ["C", 0.1667, 0.1667, 0.1196], ["C", 0.3333, 0.5, 0.1196], ["C", 0.5, 0.8333, 0.1196], ["C", 0.5, 0.3333, 0.1196], ["C", 0.6667, 0.6667, 0.1196], ["C", 0.8333, 0.0, 0.1196], ["C", 0.6667, 0.1667, 0.1196], ["C", 0.8333, 0.5, 0.1196], ["C", 0.0, 0.8333, 0.1196], ["C", 0.0, 0.3333, 0.1196], ["Si", 0.1667, 0.6667, 0.1594], ["Si", 0.3333, 0.0, 0.1594], ["Si", 0.1667, 0.1667, 0.1594], ["Si", 0.3333, 0.5, 0.1594], ["Si", 0.5, 0.8333, 0.1594], ["Si", 0.5, 0.3333, 0.1594], ["Si", 0.6667, 0.6667, 0.1594], ["Si", 0.8333, 0.0, 0.1594], ["Si", 0.6667, 0.1667, 0.1594], ["Si", 0.8333, 0.5, 0.1594], ["Si", 0.0, 0.8333, 0.1594], ["Si", 0.0, 0.3333, 0.1594], ["C", 1.0, 0.5, 0.1725], ["C", 0.1667, 0.8333, 0.1725], ["C", 0.0, 0.0, 0.1725], ["C", 0.1667, 0.3333, 0.1725], ["C", 0.3333, 0.6667, 0.1725], ["C", 0.3333, 0.1667, 0.1725], ["C", 0.5, 0.5, 0.1725], ["C", 0.6667, 0.8333, 0.1725], ["C", 0.5, 1.0, 0.1725], ["C", 0.6667, 0.3333, 0.1725], ["C", 0.8333, 0.6667, 0.1725], ["C", 0.8333, 0.1667, 0.1725], ["Si", 1.0, 0.5, 0.2125], ["Si", 0.1667, 0.8333, 0.2125], ["Si", 0.0, 0.0, 0.2125], ["Si", 0.1667, 0.3333, 0.2125], ["Si", 0.3333, 0.6667, 0.2125], ["Si", 0.3333, 0.1667, 0.2125], ["Si", 0.5, 0.5, 0.2125], ["Si", 0.6667, 0.8333, 0.2125], ["Si", 0.5, 1.0, 0.2125], ["Si", 0.6667, 0.3333, 0.2125], ["Si", 0.8333, 0.6667, 0.2125], ["Si", 0.8333, 0.1667, 0.2125], ["C", 0.1667, 0.6667, 0.2258], ["C", 0.3333, 0.0, 0.2258], ["C", 0.1667, 0.1667, 0.2258], ["C", 0.3333, 0.5, 0.2258], ["C", 0.5, 0.8333, 0.2258], ["C", 0.5, 0.3333, 0.2258], ["C", 0.6667, 0.6667, 0.2258], ["C", 0.8333, 0.0, 0.2258], ["C", 0.6667, 0.1667, 0.2258], ["C", 0.8333, 0.5, 0.2258], ["C", 0.0, 0.8333, 0.2258], ["C", 0.0, 0.3333, 0.2258], ["H", 0.1667, 0.6667, 0.2484], ["H", 0.3333, 0.0, 0.2484], ["H", 0.1667, 0.1667, 0.2484], ["H", 0.3333, 0.5, 0.2484], ["H", 0.5, 0.8333, 0.2484], ["H", 0.5, 0.3333, 0.2484], ["H", 0.6667, 0.6667, 0.2484], ["H", 0.8333, 0.0, 0.2484], ["H", 0.6667, 0.1667, 0.2484], ["H", 0.8333, 0.5, 0.2484], ["H", 0.0, 0.8333, 0.2484], ["H", 0.0, 0.3333, 0.2484], ["O", 0.8395, 0.2077, 0.7433], ["Ti", 0.1666, 0.0264, 0.7669], ["O", 0.1067, 0.2373, 0.8457], ["O", 0.7794, 0.4555, 0.8622], ["Ti", 0.1995, 0.0017, 0.9438], ["O", 0.6605, 0.7081, 0.7811], ["Ca", 0.2464, 0.4278, 0.8762], ["O", 0.6135, 0.4765, 0.7279], ["O", 0.6715, 0.3144, 0.6135], ["O", 0.2136, 0.7824, 0.819], ["O", 0.3339, 0.0067, 0.9206], ["O", 0.8485, 0.6755, 0.6133], ["Ca", 0.6695, 0.9154, 0.88], ["O", 0.8234, 0.1637, 0.6123], ["O", 0.1638, 0.327, 0.6124], ["Ca", 0.3145, 0.1306, 0.8831], ["Ti", 0.61, 0.3565, 0.6982], ["O", 0.0262, 0.4392, 0.7858], ["Ca", 0.4202, 0.8439, 0.9318], ["Ca", 0.8061, 0.646, 0.7587], ["O", 0.5085, 0.0095, 0.6143], ["O", 0.5755, 0.0275, 0.7769], ["O", 0.3998, 0.3573, 0.8919], ["Ca", 0.0243, 0.6278, 0.8538], ["O", 0.6715, 0.5613, 0.9159], ["Ca", 0.1413, 0.9935, 0.6371], ["O", 0.3397, 0.6734, 0.6129], ["Ti", 0.8809, 0.3684, 0.7605], ["Ca", 0.5149, 0.7073, 0.6406], ["O", 0.147, 0.131, 0.739], ["O", 0.5211, 0.7146, 0.912], ["O", 0.1007, 0.0353, 0.9132], ["O", 0.9848, 0.7293, 0.8926], ["Ca", 0.6759, 0.0949, 0.8225], ["O", 0.802, 0.4844, 0.6839], ["Ca", 0.1767, 0.6806, 0.7726], ["O", 0.1719, 0.8431, 0.9656], ["O", 0.6629, 0.0288, 0.9207], ["Ti", 0.9542, 0.6222, 0.7044], ["O", 0.6639, 0.28, 0.9136], ["O", 0.0119, 0.0849, 0.6621], ["O", 0.3639, 0.671, 0.7945], ["Ca", 0.0064, 0.3065, 0.6428], ["O", 0.3646, 0.1038, 0.7753], ["Ca", 0.4962, 0.3538, 0.9349], ["O", 0.1702, 0.8376, 0.6133], ["Ti", 0.9989, 0.0555, 0.8339], ["O", 0.3688, 0.4134, 0.7829], ["Ti", 0.5511, 0.1662, 0.7624], ["Ti", 0.8317, 0.968, 0.6409], ["Ca", 0.6431, 0.7018, 0.7035], ["O", 0.6671, 0.3284, 0.9657], ["O", 0.7548, 0.8081, 0.6624], ["O", 0.1365, 0.4761, 0.9141], ["Ti", 0.2732, 0.6068, 0.6954], ["O", 0.8296, 0.6727, 0.9647], ["O", 0.1213, 0.9784, 0.8562], ["Ca", 0.8968, 0.0473, 0.9385], ["O", 0.8602, 0.9147, 0.8585], ["O", 0.5129, 0.5308, 0.9642], ["Ca", 0.3535, 0.3745, 0.7369], ["O", 0.4575, 0.7428, 0.6868], ["O", 0.1358, 0.6786, 0.6892], ["O", 0.0312, 0.0043, 0.9672], ["O", 0.8126, 0.8515, 0.9119], ["O", 0.744, 0.9165, 0.7232], ["Ca", 0.1645, 0.6635, 0.6377], ["Ca", 0.6002, 0.5257, 0.8701], ["O", 0.7072, 0.3323, 0.778], ["Ti", 0.6524, 0.151, 0.635], ["O", 0.9735, 0.9922, 0.6113], ["O", 0.5045, 0.8883, 0.8444], ["O", 0.6059, 0.2087, 0.6681], ["Ti", 0.159, 0.4882, 0.9496], ["O", 0.3246, 0.1704, 0.6148], ["Ca", 0.7442, 0.9576, 0.7683], ["O", 0.8765, 0.0777, 0.8087], ["Ca", 0.1343, 0.3122, 0.7987], ["O", 0.4752, 0.584, 0.8365], ["Ca", 0.7032, 0.5062, 0.6393], ["O", 0.124, 0.0721, 0.8015], ["O", 0.9959, 0.4828, 0.6148], ["Ca", 0.3296, 0.3479, 0.6418], ["O", 0.9034, 0.7529, 0.7122], ["Ti", 0.6518, 0.7009, 0.9336], ["O", 0.3172, 0.6592, 0.9651], ["O", 0.5526, 0.1883, 0.7239], ["Ca", 0.3025, 0.0219, 0.8233], ["Ca", 0.8682, 0.5568, 0.9299], ["O", 0.745, 0.0688, 0.6592], ["O", 0.6824, 0.8606, 0.612], ["Ca", 0.6556, 0.052, 0.7028], ["Ti", 0.6661, 0.1612, 0.9435], ["O", 0.5125, 0.0203, 0.9664], ["O", 0.3271, 0.1652, 0.9657], ["O", 0.1571, 0.331, 0.9662], ["O", 0.7666, 0.1702, 0.8654], ["Ti", 0.9766, 0.8896, 0.8873], ["O", 0.2219, 0.6058, 0.8575], ["O", 0.0695, 0.833, 0.7646], ["O", 0.219, 0.4752, 0.6674], ["O", 0.6812, 0.8425, 0.9646], ["Ti", 0.483, 0.5919, 0.7981], ["Ti", 0.3462, 0.7289, 0.8318], ["O", 0.9445, 0.543, 0.7396], ["O", 0.2766, 0.5356, 0.7291], ["O", 0.4992, 0.4026, 0.6777], ["O", 0.0057, 0.5021, 0.9655], ["Ti", 0.6786, 0.2684, 0.8736], ["Ca", 0.9625, 0.9963, 0.7062], ["O", 0.8264, 0.1826, 0.9658], ["O", 0.5066, 0.1741, 0.8529], ["O", 0.5119, 0.5132, 0.6154]]}, "structure_after_r2scan": {"lattice_angstrom": [[9.228, 5.328, 0.0], [-9.228, 5.328, 0.0], [0.0, 0.0, 47.393]], "sites_fractional": [["Si", 0.9973, 0.4949, 0.5797], ["Si", 0.1663, 0.8336, 0.5784], ["Si", 0.9952, 0.9984, 0.5777], ["Si", 0.1659, 0.3307, 0.5781], ["Si", 0.3319, 0.6651, 0.5783], ["Si", 0.3316, 0.1662, 0.5797], ["Si", 0.5036, 0.5038, 0.5793], ["Si", 0.6702, 0.8361, 0.5775], ["Si", 0.4985, 0.9973, 0.5776], ["Si", 0.666, 0.3289, 0.5786], ["Si", 0.8383, 0.6693, 0.5792], ["Si", 0.8321, 0.167, 0.5767], ["C", 0.1641, 0.6645, 0.5657], ["C", 0.3338, 0.0006, 0.5656], ["C", 0.1654, 0.1642, 0.5652], ["C", 0.3343, 0.4991, 0.5656], ["C", 0.4999, 0.8321, 0.5652], ["C", 0.5003, 0.3337, 0.5665], ["C", 0.6692, 0.6681, 0.5654], ["C", 0.833, 0.0018, 0.564], ["C", 0.6644, 0.1643, 0.5644], ["C", 0.8323, 0.4976, 0.566], ["C", 0.0012, 0.8349, 0.5648], ["C", 0.0001, 0.3324, 0.5649], ["Si", 0.1656, 0.6658, 0.5256], ["Si", 0.3333, 0.0003, 0.5254], ["Si", 0.1664, 0.1659, 0.5254], ["Si", 0.3337, 0.4998, 0.5255], ["Si", 0.4998, 0.833, 0.5252], ["Si", 0.5, 0.3335, 0.5258], ["Si", 0.667, 0.6666, 0.5255], ["Si", 0.8335, 0.0004, 0.5247], ["Si", 0.666, 0.1663, 0.5248], ["Si", 0.8331, 0.4995, 0.5257], ["Si", 0.0003, 0.8336, 0.5252], ["Si", 0.0001, 0.3334, 0.5252], ["C", 0.1667, 0.5, 0.5119], ["C", 0.3333, 0.8333, 0.5119], ["C", 0.1667, 1.0, 0.5119], ["C", 0.3333, 0.3333, 0.5119], ["C", 0.5, 0.6667, 0.5119], ["C", 0.5, 0.1667, 0.5119], ["C", 0.6667, 0.5, 0.5119], ["C", 0.8333, 0.8333, 0.5119], ["C", 0.6667, 1.0, 0.5119], ["C", 0.8333, 0.3333, 0.5119], ["C", 0.0, 0.6667, 0.5119], ["C", 0.0, 0.1667, 0.5119], ["Si", 0.1667, 0.5, 0.472], ["Si", 0.3333, 0.8333, 0.472], ["Si", 0.1667, 1.0, 0.472], ["Si", 0.3333, 0.3333, 0.472], ["Si", 0.5, 0.6667, 0.472], ["Si", 0.5, 0.1667, 0.472], ["Si", 0.6667, 0.5, 0.472], ["Si", 0.8333, 0.8333, 0.472], ["Si", 0.6667, 1.0, 0.472], ["Si", 0.8333, 0.3333, 0.472], ["Si", 0.0, 0.6667, 0.472], ["Si", 0.0, 0.1667, 0.472], ["C", 0.1667, 0.6667, 0.4587], ["C", 0.3333, 0.0, 0.4587], ["C", 0.1667, 0.1667, 0.4587], ["C", 0.3333, 0.5, 0.4587], ["C", 0.5, 0.8333, 0.4587], ["C", 0.5, 0.3333, 0.4587], ["C", 0.6667, 0.6667, 0.4587], ["C", 0.8333, 0.0, 0.4587], ["C", 0.6667, 0.1667, 0.4587], ["C", 0.8333, 0.5, 0.4587], ["C", 0.0, 0.8333, 0.4587], ["C", 0.0, 0.3333, 0.4587], ["Si", 0.1667, 0.6667, 0.4188], ["Si", 0.3333, 0.0, 0.4188], ["Si", 0.1667, 0.1667, 0.4188], ["Si", 0.3333, 0.5, 0.4188], ["Si", 0.5, 0.8333, 0.4188], ["Si", 0.5, 0.3333, 0.4188], ["Si", 0.6667, 0.6667, 0.4188], ["Si", 0.8333, 0.0, 0.4188], ["Si", 0.6667, 0.1667, 0.4188], ["Si", 0.8333, 0.5, 0.4188], ["Si", 0.0, 0.8333, 0.4188], ["Si", 0.0, 0.3333, 0.4188], ["C", 1.0, 0.5, 0.4057], ["C", 0.1667, 0.8333, 0.4057], ["C", 0.0, 0.0, 0.4057], ["C", 0.1667, 0.3333, 0.4057], ["C", 0.3333, 0.6667, 0.4057], ["C", 0.3333, 0.1667, 0.4057], ["C", 0.5, 0.5, 0.4057], ["C", 0.6667, 0.8333, 0.4057], ["C", 0.5, 1.0, 0.4057], ["C", 0.6667, 0.3333, 0.4057], ["C", 0.8333, 0.6667, 0.4057], ["C", 0.8333, 0.1667, 0.4057], ["Si", 1.0, 0.5, 0.3657], ["Si", 0.1667, 0.8333, 0.3657], ["Si", 0.0, 0.0, 0.3657], ["Si", 0.1667, 0.3333, 0.3657], ["Si", 0.3333, 0.6667, 0.3657], ["Si", 0.3333, 0.1667, 0.3657], ["Si", 0.5, 0.5, 0.3657], ["Si", 0.6667, 0.8333, 0.3657], ["Si", 0.5, 1.0, 0.3657], ["Si", 0.6667, 0.3333, 0.3657], ["Si", 0.8333, 0.6667, 0.3657], ["Si", 0.8333, 0.1667, 0.3657], ["C", 0.1667, 0.6667, 0.3524], ["C", 0.3333, 0.0, 0.3524], ["C", 0.1667, 0.1667, 0.3524], ["C", 0.3333, 0.5, 0.3524], ["C", 0.5, 0.8333, 0.3524], ["C", 0.5, 0.3333, 0.3524], ["C", 0.6667, 0.6667, 0.3524], ["C", 0.8333, 0.0, 0.3524], ["C", 0.6667, 0.1667, 0.3524], ["C", 0.8333, 0.5, 0.3524], ["C", 0.0, 0.8333, 0.3524], ["C", 0.0, 0.3333, 0.3524], ["H", 0.1667, 0.6667, 0.3298], ["H", 0.3333, 0.0, 0.3298], ["H", 0.1667, 0.1667, 0.3298], ["H", 0.3333, 0.5, 0.3298], ["H", 0.5, 0.8333, 0.3298], ["H", 0.5, 0.3333, 0.3298], ["H", 0.6667, 0.6667, 0.3298], ["H", 0.8333, 0.0, 0.3298], ["H", 0.6667, 0.1667, 0.3298], ["H", 0.8333, 0.5, 0.3298], ["H", 0.0, 0.8333, 0.3298], ["H", 0.0, 0.3333, 0.3298], ["Si", 0.9975, 0.4999, 0.0005], ["Si", 0.1653, 0.8327, 0.0003], ["Si", 0.0047, 0.9987, 0.0006], ["Si", 0.1651, 0.3306, 0.0011], ["Si", 0.3302, 0.6649, 0.9999], ["Si", 0.3314, 0.1666, 0.0006], ["Si", 0.5011, 0.5053, 0.9985], ["Si", 0.6674, 0.8326, 0.9988], ["Si", 0.5004, 0.0032, 0.0008], ["Si", 0.6656, 0.3335, 0.9995], ["Si", 0.8304, 0.6678, 0.9983], ["Si", 0.832, 0.169, 0.0004], ["C", 0.1653, 0.6664, 0.0131], ["C", 0.3326, 0.0003, 0.0134], ["C", 0.167, 0.167, 0.0141], ["C", 0.3325, 0.4999, 0.0129], ["C", 0.499, 0.8332, 0.012], ["C", 0.4992, 0.3355, 0.012], ["C", 0.666, 0.668, 0.0132], ["C", 0.8349, 0.0015, 0.0119], ["C", 0.6664, 0.168, 0.0138], ["C", 0.8318, 0.5006, 0.0125], ["C", 0.9989, 0.8308, 0.0134], ["C", 0.999, 0.3337, 0.0134], ["Si", 0.1662, 0.6666, 0.0531], ["Si", 0.3331, 1.0, 0.0532], ["Si", 0.1668, 0.1668, 0.0535], ["Si", 0.3336, 0.5001, 0.0529], ["Si", 0.4997, 0.8328, 0.0527], ["Si", 0.4999, 0.334, 0.0526], ["Si", 0.6666, 0.6668, 0.0527], ["Si", 0.8336, 1.0, 0.0526], ["Si", 0.6667, 0.1671, 0.0534], ["Si", 0.833, 0.5002, 0.0527], ["Si", 0.9994, 0.8323, 0.053], ["Si", 0.9995, 0.3332, 0.0533], ["C", 0.1667, 0.5, 0.0663], ["C", 0.3333, 0.8333, 0.0663], ["C", 0.1667, 1.0, 0.0663], ["C", 0.3333, 0.3333, 0.0663], ["C", 0.5, 0.6667, 0.0663], ["C", 0.5, 0.1667, 0.0663], ["C", 0.6667, 0.5, 0.0663], ["C", 0.8333, 0.8333, 0.0663], ["C", 0.6667, 1.0, 0.0663], ["C", 0.8333, 0.3333, 0.0663], ["C", 0.0, 0.6667, 0.0663], ["C", 0.0, 0.1667, 0.0663], ["Si", 0.1667, 0.5, 0.1063], ["Si", 0.3333, 0.8333, 0.1063], ["Si", 0.1667, 1.0, 0.1063], ["Si", 0.3333, 0.3333, 0.1063], ["Si", 0.5, 0.6667, 0.1063], ["Si", 0.5, 0.1667, 0.1063], ["Si", 0.6667, 0.5, 0.1063], ["Si", 0.8333, 0.8333, 0.1063], ["Si", 0.6667, 1.0, 0.1063], ["Si", 0.8333, 0.3333, 0.1063], ["Si", 0.0, 0.6667, 0.1063], ["Si", 0.0, 0.1667, 0.1063], ["C", 0.1667, 0.6667, 0.1196], ["C", 0.3333, 0.0, 0.1196], ["C", 0.1667, 0.1667, 0.1196], ["C", 0.3333, 0.5, 0.1196], ["C", 0.5, 0.8333, 0.1196], ["C", 0.5, 0.3333, 0.1196], ["C", 0.6667, 0.6667, 0.1196], ["C", 0.8333, 0.0, 0.1196], ["C", 0.6667, 0.1667, 0.1196], ["C", 0.8333, 0.5, 0.1196], ["C", 0.0, 0.8333, 0.1196], ["C", 0.0, 0.3333, 0.1196], ["Si", 0.1667, 0.6667, 0.1594], ["Si", 0.3333, 0.0, 0.1594], ["Si", 0.1667, 0.1667, 0.1594], ["Si", 0.3333, 0.5, 0.1594], ["Si", 0.5, 0.8333, 0.1594], ["Si", 0.5, 0.3333, 0.1594], ["Si", 0.6667, 0.6667, 0.1594], ["Si", 0.8333, 0.0, 0.1594], ["Si", 0.6667, 0.1667, 0.1594], ["Si", 0.8333, 0.5, 0.1594], ["Si", 0.0, 0.8333, 0.1594], ["Si", 0.0, 0.3333, 0.1594], ["C", 1.0, 0.5, 0.1725], ["C", 0.1667, 0.8333, 0.1725], ["C", 0.0, 0.0, 0.1725], ["C", 0.1667, 0.3333, 0.1725], ["C", 0.3333, 0.6667, 0.1725], ["C", 0.3333, 0.1667, 0.1725], ["C", 0.5, 0.5, 0.1725], ["C", 0.6667, 0.8333, 0.1725], ["C", 0.5, 1.0, 0.1725], ["C", 0.6667, 0.3333, 0.1725], ["C", 0.8333, 0.6667, 0.1725], ["C", 0.8333, 0.1667, 0.1725], ["Si", 1.0, 0.5, 0.2125], ["Si", 0.1667, 0.8333, 0.2125], ["Si", 0.0, 0.0, 0.2125], ["Si", 0.1667, 0.3333, 0.2125], ["Si", 0.3333, 0.6667, 0.2125], ["Si", 0.3333, 0.1667, 0.2125], ["Si", 0.5, 0.5, 0.2125], ["Si", 0.6667, 0.8333, 0.2125], ["Si", 0.5, 1.0, 0.2125], ["Si", 0.6667, 0.3333, 0.2125], ["Si", 0.8333, 0.6667, 0.2125], ["Si", 0.8333, 0.1667, 0.2125], ["C", 0.1667, 0.6667, 0.2258], ["C", 0.3333, 0.0, 0.2258], ["C", 0.1667, 0.1667, 0.2258], ["C", 0.3333, 0.5, 0.2258], ["C", 0.5, 0.8333, 0.2258], ["C", 0.5, 0.3333, 0.2258], ["C", 0.6667, 0.6667, 0.2258], ["C", 0.8333, 0.0, 0.2258], ["C", 0.6667, 0.1667, 0.2258], ["C", 0.8333, 0.5, 0.2258], ["C", 0.0, 0.8333, 0.2258], ["C", 0.0, 0.3333, 0.2258], ["H", 0.1667, 0.6667, 0.2484], ["H", 0.3333, 0.0, 0.2484], ["H", 0.1667, 0.1667, 0.2484], ["H", 0.3333, 0.5, 0.2484], ["H", 0.5, 0.8333, 0.2484], ["H", 0.5, 0.3333, 0.2484], ["H", 0.6667, 0.6667, 0.2484], ["H", 0.8333, 0.0, 0.2484], ["H", 0.6667, 0.1667, 0.2484], ["H", 0.8333, 0.5, 0.2484], ["H", 0.0, 0.8333, 0.2484], ["H", 0.0, 0.3333, 0.2484], ["O", 0.879, 0.1877, 0.7283], ["Ti", 0.1959, 0.9883, 0.7658], ["O", 0.1089, 0.1661, 0.8432], ["O", 0.764, 0.4292, 0.859], ["Ti", 0.1906, 0.9936, 0.944], ["O", 0.65, 0.6215, 0.7865], ["Ca", 0.224, 0.3963, 0.8746], ["O", 0.584, 0.4234, 0.7283], ["O", 0.665, 0.308, 0.614], ["O", 0.2201, 0.7341, 0.8139], ["O", 0.326, 0.007, 0.9195], ["O", 0.8514, 0.6764, 0.6129], ["Ca", 0.6569, 0.8934, 0.8808], ["O", 0.8217, 0.1709, 0.6118], ["O", 0.1629, 0.3236, 0.6124], ["Ca", 0.2814, 0.1058, 0.8802], ["Ti", 0.6051, 0.3206, 0.6959], ["O", 0.0421, 0.3703, 0.7775], ["Ca", 0.4102, 0.8404, 0.9329], ["Ca", 0.7563, 0.5296, 0.7605], ["O", 0.5078, 0.0026, 0.6134], ["O", 0.5997, 0.0041, 0.7747], ["O", 0.3777, 0.3325, 0.8916], ["Ca", 0.0302, 0.6304, 0.856], ["O", 0.6498, 0.5409, 0.9158], ["Ca", 0.1466, 0.9917, 0.6381], ["O", 0.3332, 0.6687, 0.6125], ["Ti", 0.9022, 0.3225, 0.7524], ["Ca", 0.5085, 0.7068, 0.6401], ["O", 0.1528, 0.1086, 0.7445], ["O", 0.505, 0.7025, 0.9132], ["O", 0.0798, 0.0073, 0.9118], ["O", 0.9606, 0.691, 0.8966], ["Ca", 0.7055, 0.0636, 0.82], ["O", 0.7964, 0.4746, 0.6858], ["Ca", 0.2003, 0.633, 0.7679], ["O", 0.1743, 0.8401, 0.9652], ["O", 0.6548, 0.0192, 0.9199], ["Ti", 0.9533, 0.6088, 0.7066], ["O", 0.6673, 0.2737, 0.9124], ["O", 0.992, 0.0258, 0.6674], ["O", 0.4085, 0.6635, 0.7914], ["Ca", 0.0053, 0.3058, 0.6414], ["O", 0.3902, 0.0898, 0.7787], ["Ca", 0.4784, 0.3315, 0.9344], ["O", 0.17, 0.8382, 0.6128], ["Ti", 0.9955, 0.9822, 0.833], ["O", 0.3456, 0.3666, 0.7829], ["Ti", 0.5617, 0.1356, 0.7609], ["Ti", 0.8269, 0.9287, 0.643], ["Ca", 0.6509, 0.6656, 0.7038], ["O", 0.664, 0.3236, 0.9648], ["O", 0.7286, 0.7522, 0.6611], ["O", 0.1267, 0.4527, 0.9133], ["Ti", 0.2721, 0.6016, 0.6948], ["O", 0.8214, 0.6665, 0.9645], ["O", 0.0981, 0.8981, 0.8554], ["Ca", 0.8759, 0.0213, 0.9395], ["O", 0.8442, 0.872, 0.8587], ["O", 0.5041, 0.5181, 0.964], ["Ca", 0.3403, 0.3507, 0.7362], ["O", 0.4503, 0.7464, 0.686], ["O", 0.1288, 0.6637, 0.688], ["O", 0.0282, 0.9996, 0.9667], ["O", 0.7919, 0.8279, 0.9122], ["O", 0.7158, 0.8667, 0.7266], ["Ca", 0.1596, 0.6639, 0.6369], ["Ca", 0.5818, 0.4932, 0.8709], ["O", 0.7329, 0.3027, 0.7715], ["Ti", 0.6551, 0.1404, 0.6331], ["O", 0.9767, 0.9935, 0.6125], ["O", 0.4989, 0.8661, 0.8414], ["O", 0.6178, 0.1903, 0.6688], ["Ti", 0.1547, 0.4794, 0.9487], ["O", 0.3236, 0.1669, 0.6142], ["Ca", 0.6823, 0.8452, 0.7721], ["O", 0.8733, 0.0049, 0.8054], ["Ca", 0.1082, 0.2105, 0.7916], ["O", 0.4373, 0.5417, 0.8385], ["Ca", 0.7051, 0.5133, 0.6396], ["O", 0.1164, 0.9813, 0.8004], ["O", 0.9955, 0.4804, 0.6144], ["Ca", 0.3363, 0.3473, 0.6402], ["O", 0.8871, 0.721, 0.7188], ["Ti", 0.6281, 0.6772, 0.935], ["O", 0.3122, 0.6519, 0.9646], ["O", 0.5504, 0.1451, 0.7229], ["Ca", 0.3181, 0.9715, 0.8243], ["Ca", 0.8418, 0.5257, 0.9329], ["O", 0.7341, 0.0284, 0.6569], ["O", 0.684, 0.8513, 0.6119], ["Ca", 0.6337, 0.9983, 0.7005], ["Ti", 0.6643, 0.1549, 0.9432], ["O", 0.5097, 0.0177, 0.966], ["O", 0.3203, 0.1569, 0.9656], ["O", 0.1573, 0.3281, 0.9661], ["O", 0.7566, 0.1448, 0.8629], ["Ti", 0.949, 0.8481, 0.8901], ["O", 0.2202, 0.5922, 0.8586], ["O", 0.1543, 0.8177, 0.7537], ["O", 0.2278, 0.4684, 0.6676], ["O", 0.6716, 0.8323, 0.9643], ["Ti", 0.466, 0.5336, 0.8002], ["Ti", 0.3506, 0.6913, 0.8311], ["O", 0.9527, 0.5085, 0.7385], ["O", 0.2818, 0.5326, 0.7289], ["O", 0.4984, 0.3714, 0.6755], ["O", 0.0034, 0.496, 0.9651], ["Ti", 0.6689, 0.2453, 0.8723], ["Ca", 0.9492, 0.0006, 0.7144], ["O", 0.8233, 0.1748, 0.965], ["O", 0.4885, 0.1504, 0.8553], ["O", 0.5125, 0.5132, 0.6146]]}, "definitions": "The barrier for holes is the channel's valence edge less the insulator's, and that for electrons is the insulator's conduction edge less the channel's. By our own rule, the glass's valence edge passes over one filled level for every 20 anions, which in oxides usually puts it 0.2 to 0.7 eV under the highest, and with nitrogen can put it further. Its conduction edge passes over up to as many empty levels that are spread over fewer than ten atoms.", "run_times": ["r²SCAN and HSE06 on the channel's crystal (8 atoms): 8 s on 16 vCPUs (Intel Xeon).", "melt, quench and vibrations of the glass with PET-MAD, 6 runs (108 atoms): 1,828 to 1,943 s each on 4 vCPUs (AMD EPYC).", "r²SCAN relaxation of the glass in the DFT code, 6 runs (108 atoms): 170 to 753 s each on 16 vCPUs (AMD EPYC, Intel Xeon).", "levels of the glass in the DFT code, once with HSE06 and twice with dielectric-dependent PBE0, 6 runs (108 atoms): 351 to 775 s each on 16 vCPUs (AMD EPYC, Intel Xeon).", "melt and quench of the insulator on the channel with PET-MAD, 10 runs (281 atoms): 707 to 1,510 s each on 16 vCPUs (AMD EPYC, Intel Xeon).", "r²SCAN relaxation of the stack in the DFT code, 10 runs (377 atoms): 262 to 895 s each on 16 vCPUs (AMD EPYC, Intel Xeon)."]}